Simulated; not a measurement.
{"formula": "Na2AcScTe4", "space_group": "P2/m", "property": "refractive index and optical absorption", "method": {"name": "r²SCAN+rVV10 by independent particles, moved to HSE06's gap, without excitons, local fields, phonons or spin–orbit coupling", "program": "dft", "known_error": "In our tests on 54 crystals with direct gaps over 1.2 eV, it missed the refractive index measured below the gap by 3% on average, while Abbe numbers were about a quarter too high, and absorption near the edge was often only half the measured."}, "notes": ["If p, d or f levels of Te form a band edge, spin–orbit coupling mixes them, which can brighten a weak or forbidden transition, though not one that parity forbids, and can shrink the spread between polarisations.", "The onsets share the error of HSE06's gap. In our tests on 150 semiconductors to which it gave 1 to 4 eV, HSE06 missed the measured gap by 0.3 eV on average, and was up to about 1 eV too narrow in ionic ones.", "The remaining notes are on the crystal's structure and ground state.", "The gap in r²SCAN+rVV10 is typically 20 to 30% too narrow, by our tests.", "With spin–orbit coupling a gap in r²SCAN+rVV10 is usually too narrow, so it needn't be nearer the real one than the gap without."], "caution": "Some of these results are doubtful; see the notes after them.", "values": {"refractive_index_at_long_wavelengths": 2.63, "electronic_permittivity": 6.93, "refractive_index_at_589_nm": 3.08, "refractive_index_at_589_nm_by_polarisation": {"perpendicular to the ab plane": 2.82, "along b": 3.2, "along a": 3.22}, "birefringence_at_long_wavelengths": 0.188, "birefringence_at_589_nm": 0.403, "abbe_number": null, "onset_of_direct_absorption_at_1_per_μm_eV": 2.39, "onset_above_band_gap_eV": 0.58, "onset_of_direct_absorption_at_10_per_μm_eV": 2.56, "direct_absorption_at_589_nm_per_μm": 0.36, "efficiency_of_an_ideal_solar_cell_0.5_μm_thick_by_direct_absorption_percent": 14.6}, "structure": {"cell": {"a": 7.824, "b": 4.484, "c": 7.87, "beta": 109.18}, "sites": [["Na", "1a", 0, 0, 0], ["Na", "1e", 0.5, 0.5, 0], ["Sc", "1f", 0, 0.5, 0.5], ["Ac", "1g", 0.5, 0, 0.5], ["Te", "2m", 0.2187, 0, 0.729], ["Te", "2n", 0.2236, 0.5, 0.2559]], "relaxed_in": "r²SCAN+rVV10", "starting_structure": "a calculated one from the Alexandria database"}, "ground_state": {"method": "r²SCAN+rVV10", "program": "dft", "energy_above_hull_meV_per_atom": 49, "magnetic_order": "none"}, "notes_on_the_results": {"notes": ["Every transition is moved up by 0.44 eV, which makes the least direct gap 1.81 eV, as in HSE06. That is also its band gap.", "The transition across r²SCAN+rVV10's least direct gap, at Γ, is forbidden or nearly so: its Kane energy 2|p|²/m is under 0.01 eV. The first transition at that point whose mean Kane energy is 1 eV or more lies 0.70 eV higher.", "Direct absorption that is under 1 per μm, but can still matter in a thick piece, begins at the least direct gap of 1.81 eV.", "Some polarisation reaches 1 per μm at 2.13 eV, and at 2.56 eV all of them do, a spread of 0.43 eV. The first polarisation lies along b and the last nearly perpendicular to the ab plane, 90° apart.", "Up to 9 eV, the mean ε₂, smoothed by 0.1 eV, has peaks of 9.2 at 2.8 eV, 6.4 at 3.8 eV and 8.7 at 6.0 eV.", "Light of 589 nm lies above the direct gap, so the index there is the real part of a complex one, which we haven't tested and which can change fast with the wavelength. The mean index rises by 0.9171 from 656 to 486 nm, for an Abbe number of 2.3, which doesn't count, since the crystal absorbs at or near those wavelengths.", "Sunlight (AM1.5G) offers 19.5 mA/cm² above the band gap of 1.81 eV, of which a film 500 nm thick on a mirror, with no reflection at its front, absorbs 10.6. With only the radiative loss of a perfect absorber with that gap, a film's efficiency would be 14.6%.", "Spin–orbit coupling, which is left out, narrows the least direct gap by 0.30 eV, and may move the onsets by as much. The absorption at 589 nm could then be much stronger. A solar cell's efficiency could be far from this one."]}, "run_times": {"this_property": ["HSE06 single point with band energies (8 atoms, 54 k-points, bands at 6 k-points): 44 s on 16 vCPUs (Intel Xeon).", "r²SCAN+rVV10 single point with independent-particle optics, 2 runs (8 atoms, 60 k-points): 56 s (1 k-point for the optics, 31 empty bands) and 11 min (63 empty bands, k·p interpolation between the k-points) on 4 vCPUs (Intel Xeon).", "Together these used 61 vCPU-minutes."]}}